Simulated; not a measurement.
{"formula": "YPd4Cu3", "space_group": "P4/mmm", "property": "Bader charges", "method": {"name": "r²SCAN, with Bader's analysis of the density", "program": "our DFT code", "known_error": "In our tests on over 100 crystals, our DFT code's and VASP's mean charges of an element differed by 0.01 e in the median, and by about 0.3 e at most, in perchlorates, where our DFT code's match a calculation with all the electrons."}, "notes": ["Sites are numbered by element in the order of the structure's list, and are given only where an element's atoms differ by 0.05 e or more.", "A Bader charge is not an oxidation state: in a salt it's usually smaller, and in an alloy it also counts how the atoms share the space.", "Our own script averages the atoms' charges, and gives any maximum of the density on a bond between two like atoms of a non-metal or metalloid to those atoms.", "Electrons between the atoms, as in an electride, count as an atom's unless the density has a maximum there."], "structure": {"cell": {"a": 4.139, "c": 6.987}, "sites": [["Y", "1a", 0, 0, 0], ["Pd", "4i", 0, 0.5, 0.2747], ["Cu", "1b", 0, 0, 0.5], ["Cu", "1c", 0.5, 0.5, 0], ["Cu", "1d", 0.5, 0.5, 0.5]], "relaxed_in": "r²SCAN", "starting_structure": "a calculated one from the Alexandria database"}, "values": {"mean_charges_e": {"Y": 1.71, "Pd": -0.5, "Cu": 0.1}, "charges_of_unlike_sites_e": {"Cu1": 0.2, "Cu2": -0.12, "Cu3": 0.23}, "mean_basin_volumes_Å3": {"Y": 13.1, "Pd": 17.5, "Cu": 12.2}}, "ground_state": {"method": "r²SCAN", "program": "our DFT code", "energy_above_hull_meV_per_atom": 86, "magnetic_order": "none"}, "run_times": {"this_property": ["Our DFT code, r²SCAN single point with Bader charges (8 atoms, 720 k-points): 45 s on 4 vCPUs (Intel Xeon)."]}}